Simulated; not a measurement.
{"formula": "CaPdAg3", "space_group": "P2_1/m", "property": "relaxed structure and formation energy", "method": {"name": "r²SCAN", "program": "dft", "known_error": "On alloys and other crystals with few anions or none in our tests, it missed measured formation enthalpies by 0.05 eV per atom and volumes by 1.5% on average. Its competing phases and elements may have used any of our builds. Put on one zero, their energies agreed within 0.13 meV per atom in nine of ten, but about one magnetic run in fifty ended in another state."}, "notes": ["A learned potential took the relaxation's first steps, and DFT finished it. No distortion of lower symmetry was looked for, except any that an order of spins or orbitals brings, so the crystal may be unstable against one.", "The hull is built from a list of measured and predicted phases of these elements, in the same method. Most of those were relaxed by a learned potential and then loosely by DFT, which in a few left the potential's cell as it was.", "In our tests the cohesive energies of 22 transition metals missed by 0.4 eV per atom on average, and a compound carries its elements' errors in proportion.", "The states at the Fermi level are averaged over about 0.1 eV.", "A label such as Ag1 counts that element's sites, in the structure's order.", "The formation energy is relative to fcc Ca, fcc Pd (ferromagnetic in r²SCAN, unlike the real metal; the moments lower that metal by about 10 meV per Pd atom) and fcc Ag.", "Our list of phases has no other structure of this formula, so none was compared."], "structure": {"cell": {"a": 6.425, "b": 4.374, "c": 6.736, "beta": 92.74}, "sites": [["Ca", "2e", 0.2315, 0.25, 0.2349], ["Pd", "2e", 0.0554, 0.25, 0.8314], ["Ag", "2e", 0.4407, 0.25, 0.6636], ["Ag", "2e", 0.6709, 0.25, 0.0574], ["Ag", "2e", 0.8348, 0.25, 0.4507]], "relaxed_in": "r²SCAN", "before_relaxation": {"source": "a calculated one from the Alexandria database", "space_group": "P2_1/m", "cell": {"a": 6.56, "b": 4.38, "c": 6.773, "beta": 92.03}, "sites": [["Ca", "2e", 0.2332, 0.25, 0.2355], ["Pd", "2e", 0.0532, 0.25, 0.8349], ["Ag", "2e", 0.4401, 0.25, 0.6619], ["Ag", "2e", 0.6695, 0.25, 0.0583], ["Ag", "2e", 0.8387, 0.25, 0.45]]}}, "values": {"formation_energy_eV_per_atom": -0.248, "energy_above_hull_meV_per_atom": 65, "cohesive_energy_eV_per_atom": 3.21, "band_gap_eV": 0.0, "states_at_fermi_level_per_eV_per_atom": 0.31, "unenhanced_sommerfeld_coefficient_mJ_per_K2_per_mol_of_atoms": 0.74, "density_g_per_cm3": 8.26, "volume_Å3_per_atom": 18.91, "magnetic_order": "none", "dimensions_of_bonding": 3, "is_polar": false, "nearest_neighbours_Å": {"Pd–Ag": 2.77, "Ag–Ag": 2.8, "Ca–Pd": 2.88}, "neighbours": {"Ca": "3 Pd (2 at 2.88 and 1 at 2.89 Å) and 9 Ag at 2.99 to 3.13 Å [cuboctahedron]", "Pd": "7 Ag at 2.77 to 3.00 Å, 3 Ca (2 at 2.88 and 1 at 2.89 Å) and 2 Pd at 3.26 Å [cuboctahedron]", "Ag1": "1 Pd at 2.77 Å, 8 Ag at 2.89 to 3.22 Å and 3 Ca (2 at 3.09 and 1 at 3.13 Å) [cuboctahedron]", "Ag2": "6 Ag at 2.80 to 3.17 Å, 3 Pd (2 at 2.88 and 1 at 2.96 Å) and 3 Ca (2 at 3.03 and 1 at 3.12 Å) [cuboctahedron]", "Ag3": "6 Ag at 2.80 to 3.10 Å, 3 Pd (1 at 2.87 and 2 at 3.00 Å) and 3 Ca (1 at 2.99 and 2 at 3.09 Å) [cuboctahedron]"}, "lowest_mixture_of_other_formulas": [{"formula": "Ca2Ag7", "space_group": "Cmcm", "share_of_atoms": 0.45, "formation_energy_eV_per_atom": -0.218, "structure_is_from": "the Materials Project"}, {"formula": "CaPd2", "space_group": "Fd-3m", "share_of_atoms": 0.3, "formation_energy_eV_per_atom": -0.716, "structure_is_from": "the Materials Project"}, {"formula": "Ag", "share_of_atoms": 0.25}], "energy_above_that_mixture_meV_per_atom": 65}, "notes_on_the_results": {"notes": ["No lower state came from starting with parallel or opposed spins."]}, "run_times": {"relaxation_and_ground_state": ["The learned potential PET-MAD, first guess at the structure, which DFT may not use (10 atoms): 10 s on 4 vCPUs (AMD EPYC).", "r²SCAN single point, 4 runs (10 atoms): from 14 s (192 k-points, light settings) to 17 s (200 k-points, light settings) on 4 vCPUs (AMD EPYC), summing to 62 s.", "r²SCAN single point, 9 runs: from 8 s (10 atoms, 180 k-points, spin-polarised, light settings) to 23 s (20 atoms, 100 k-points, spin-polarised, light settings) on 16 vCPUs (AMD EPYC), summing to 2.4 min.", "r²SCAN relaxation (10 atoms, 192 k-points, 5 steps): 13 s on 16 vCPUs (AMD EPYC).", "r²SCAN single point with band energies (10 atoms, 252 k-points, bands at 344 k-points): 16 s on 16 vCPUs (AMD EPYC).", "Together these used 50 vCPU-minutes."]}}